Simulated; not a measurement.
{"formula": "ZnSiF6·6H2O", "space_group": "R-3", "property": "effective masses", "method": {"name": "r²SCAN+rVV10 without spin–orbit coupling or phonons, as the bare bands' conductivity masses, averaged over each edge's carriers at 300 K", "program": "The DFT code and BoltzTraP2 26.3.1"}, "notes": ["A carrier's mass is the harmonic mean over directions.", "The distance to the next band is the least at one k-point, among the states within 0.1 eV of the edge.", "Coordinates of k are in the reciprocal axes of the conventional cell.", "The remaining notes are on the crystal's structure and ground state.", "In a crystal of molecules, the gap in r²SCAN+rVV10 was typically 35 to 45% narrower than by G₀W₀ in our tests."], "caution": "Some of these results are doubtful; see the notes after them.", "structure": {"cell": {"a": 9.125, "c": 9.337}, "sites": [["Zn", "3a", 0, 0, 0], ["H", "18f", 0.0336, 0.1943, 0.7759], ["H", "18f", 0.0351, 0.5588, 0.791], ["Si", "3b", 0, 0, 0.5], ["O", "18f", 0.0035, 0.8138, 0.1255], ["F", "18f", 0.1188, 0.1711, 0.6045]], "relaxed_in": "r²SCAN+rVV10", "starting_structure": "a calculated one from the Materials Project"}, "values": {"electron_mass_mₑ": 0.54, "electron_masses_by_direction_mₑ": {"in the ab plane": 0.54, "along c": 0.53}, "electron_density_of_states_mass_mₑ": 0.53, "effective_density_of_conduction_states_at_300_K_per_cm3": 9.8e+18, "conduction_bottom_at": "Γ", "distance_to_the_next_conduction_band_eV": 3.74, "hole_mass_mₑ": 9.8, "hole_masses_by_direction_mₑ": {"in the ab plane": 8.4, "along c": 14}, "hole_density_of_states_mass_mₑ": 19, "effective_density_of_valence_states_at_300_K_per_cm3": 2e+21, "valence_top_at": "zone-boundary point k = (0, 1, 0.5)", "distance_to_the_next_valence_band_eV": 0.0}, "ground_state": {"method": "r²SCAN+rVV10", "program": "dft", "energy_above_hull_meV_per_atom": 0, "magnetic_order": "none"}, "notes_on_the_results": {"notes": ["Two bands meet at the valence top, to within 5 meV.", "The remaining notes are on the crystal's structure and ground state.", "The crystal's relaxation moved far from the starting structure."], "on_the_method": {"known_error": "We have no test on crystals of molecules or on bands as narrow as its holes', whose masses depend strongly on the functional, and whose real carriers often hop as small polarons."}}, "run_times": {"this_property": ["r²SCAN+rVV10 single point with band energies, 5 runs (26 atoms, 54 k-points): from 8 s (bands at 46 k-points) to 23 s (bands at 320 k-points) on 16 vCPUs (Intel Xeon), summing to 72 s.", "BoltzTraP2, band interpolation and Boltzmann transport (26 atoms, 3 bands, 400 irreducible k-points): 4 s on 4 vCPUs (Intel Xeon).", "Together these used 19 vCPU-minutes."]}}